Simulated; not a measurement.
{"formula": "LiFe(HPO3)2", "space_group": "I-42d", "property": "electric field gradients and quadrupole couplings", "method": {"name": "r²SCAN+U (U = 2.5 eV on Fe)", "program": "dft", "known_error": "In our tests on 74 crystals, none a known magnet or with a U, 83 quadrupole couplings lay typically 10% from the measured ones, but small ones can be far off, and in four salts with nearly degenerate d orbitals Fe's Mössbauer splittings were mostly 1.6 to 3 times too large."}, "notes": ["The gradients are for atoms at rest. Vzz is the tensor's principal value of largest size. A coupling is the size of eQVzz/h, for the isotope's tabulated quadrupole moment Q (Stone, IAEA, INDC(NDS)-0833, 2021). A site's number counts its element's sites in the structure's order.", "The gradients are those of the magnetic state, whose order, uneven filling of the orbitals or slight distortion can give a site a gradient or an asymmetry that the structure's symmetry forbids. Where it makes a site's atoms differ, the largest is given. An NQR line leaves out the hyperfine field of that order, which would split it.", "Our tests had no ²H. Where water or a CH₃, NH₃ or NH₄ group turns, a measured coupling is an average, and can be far smaller.", "The remaining notes are on the crystal's structure and ground state.", "In our tests on oxides, the gap in r²SCAN with a U missed measured ones by 0.5 eV on average, and was about as often too wide as too narrow.", "r²SCAN+U can choose the wrong magnetic order, or give one to a crystal that really has none."], "structure": {"cell": {"a": 10.606, "c": 9.981}, "sites": [["Li", "8d", 0.0619, 0.25, 0.125], ["Fe", "8d", 0.7823, 0.25, 0.125], ["H", "16e", 0.0682, 0.6195, 0.8382], ["P", "16e", 0.0534, 0.7499, 0.8486], ["O", "16e", 0.0725, 0.7121, 0.2541], ["O", "16e", 0.0777, 0.2158, 0.7999], ["O", "16e", 0.1563, 0.688, 0.4875]], "relaxed_in": "r²SCAN+U (U = 2.5 eV on Fe)", "starting_structure": "a measured one from the Crystallography Open Database"}, "values": {"sites": {"Li": {"Vzz_1e21_V_per_m2": 0.172, "asymmetry": 0.14, "Vzz_axis": "at 70° to its shortest bond (to O)", "isotope": "7Li", "quadrupole_coupling_size_MHz": 0.167, "highest_NQR_line_MHz": 0.084}, "Fe": {"Vzz_1e21_V_per_m2": -3.18, "asymmetry": 0.0}, "H": {"Vzz_1e21_V_per_m2": 1.74, "asymmetry": 0.01, "isotope": "2H", "quadrupole_coupling_size_MHz": 0.12, "highest_NQR_line_MHz": 0.091}, "P": {"Vzz_1e21_V_per_m2": -2.48, "asymmetry": 0.64}, "O1": {"Vzz_1e21_V_per_m2": 8.59, "asymmetry": 0.23, "isotope": "17O", "quadrupole_coupling_size_MHz": 5.32, "highest_NQR_line_MHz": 1.58}, "O2": {"Vzz_1e21_V_per_m2": 8.93, "asymmetry": 0.19, "isotope": "17O", "quadrupole_coupling_size_MHz": 5.53, "highest_NQR_line_MHz": 1.65}, "O3": {"Vzz_1e21_V_per_m2": 8.76, "asymmetry": 0.39, "isotope": "17O", "quadrupole_coupling_size_MHz": 5.42, "highest_NQR_line_MHz": 1.58}}}, "ground_state": {"method": "r²SCAN+U", "program": "dft", "energy_above_hull_meV_per_atom": 43, "magnetic_order": "antiferromagnetic"}, "notes_on_the_results": {"notes": ["Among the atoms of Li, Vzz lies along 4 different directions."]}, "run_times": {"this_property": ["r²SCAN+U single point with electric field gradients (48 atoms, 4×4×4 k-mesh, spin-polarised): 64 s on 16 vCPUs (Intel Xeon)."]}}